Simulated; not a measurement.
{"formula": "Dy2V2O7", "space_group": "Fd-3m", "property": "band gap", "method": {"name": "HSE06, without phonons or spin–orbit coupling", "program": "our DFT code", "known_error": "In our tests on seven magnetic oxides of Ti or V, HSE06's gap was 0.9 to 2.2 eV wider than the measured one."}, "notes": ["The least direct gap is taken within one spin.", "Real 4f levels can lie within the gap, and absorb light below it.", "HSE06 can hold up moments and open a false gap in a compound that is really a metal, as many with one d electron or a mixed valence are.", "The remaining notes are on the crystal's structure and ground state.", "Dy is calculated as trivalent, with its 4f electrons held in the core, so their moment and levels are left out. Its PAW file is pslibrary's, regenerated with an added f projector that was set by agreement with VASP.", "r²SCAN+U can choose the wrong magnetic order, or give one to a crystal that really has none.", "A U can give moments to a compound with one d electron that really has none, as it does the metal SrVO₃, and VO₂, whose ions really pair."], "caution": "The crystal's structure or ground state is in some doubt; see the notes after the results.", "values": {"band_gap_eV": 2.03, "gap_type": "indirect", "valence_top_at": "W", "conduction_bottom_at": "Γ", "least_direct_gap_eV": 2.32, "least_direct_gap_at": "Γ", "sizes_of_the_largest_moments_within_atomic_spheres_μB": {"V": 0.83}}, "structure": {"origin_choice": 2, "cell": {"a": 9.994}, "sites": [["Dy", "16c", 0, 0, 0], ["V", "16d", 0.5, 0.5, 0.5], ["O", "8a", 0.125, 0.125, 0.125], ["O", "48f", 0.4197, 0.125, 0.125]], "relaxed_in": "r²SCAN+U (U = 1 eV on V)", "starting_structure": "a calculated one from the Materials Project"}, "ground_state": {"method": "r²SCAN+U", "program": "our DFT code", "energy_above_hull_meV_per_atom": 46, "band_gap_eV": 0.48, "magnetic_order_without_4f_moments": "ferromagnetic"}, "notes_on_the_results": {"notes": ["Both edges belong to the majority spin.", "The remaining notes are on the crystal's structure and ground state.", "Learned potentials relaxed some other structures of this formula and put them higher, and DFT didn't calculate them, so one may still be lower."]}, "run_times": {"this_property": ["Our DFT code, HSE06 single point with band energies (22 atoms, 3×3×3 k-mesh, bands at 4 k-points, spin-polarised): 2.7 min on 16 vCPUs (AMD EPYC)."]}}